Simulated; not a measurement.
{"formula": "RbCu2TcBr8", "space_group": "C2/m", "property": "relaxed structure and formation energy", "method": {"name": "r²SCAN+rVV10", "program": "dft"}, "notes": ["A learned potential took the relaxation's first steps, and DFT finished it. No distortion of lower symmetry was looked for, except any that an order of spins or orbitals brings, so the crystal may be unstable against one.", "The hull is built from a list of measured and predicted phases of these elements, in the same method. Most of those were relaxed by a learned potential and then loosely by DFT, which in a few left the potential's cell as it was.", "In our tests the cohesive energies of 22 transition metals missed by 0.4 eV per atom on average, and a compound carries its elements' errors in proportion.", "The density takes Tc's mass number as 98.", "The states at the Fermi level are averaged over about 0.1 eV.", "A label such as Br1 counts that element's sites, in the structure's order.", "The formation energy is relative to bcc Rb, fcc Cu, hcp Tc and solid Br₂.", "Our list of phases has no other structure of this formula, so none was compared.", "r²SCAN binds monovalent Cu in halides too weakly against divalent Cu and the metal, by 0.3 to 0.5 eV for each Cu atom in our tests against measurement. So it makes the real CuCl, CuBr and CuI unstable, and halides with less Cu too stable.", "Technetium has no stable isotope, so this crystal is radioactive.", "Without a U, r²SCAN+rVV10 can turn an insulating oxide or halide with moments into a metal.", "r²SCAN+rVV10 can give a metal moments that are too large, or that the real one lacks, and can choose the wrong order."], "structure": {"cell": {"a": 10.391, "b": 7.199, "c": 9.488, "beta": 97.49}, "sites": [["Rb", "2a", 0, 0, 0], ["Cu", "4i", 0.3618, 0, 0.7117], ["Tc", "2c", 0, 0, 0.5], ["Br", "4i", 0.2398, 0, 0.4845], ["Br", "4i", 0.3286, 0, 0.9453], ["Br", "8j", 0.0272, 0.245, 0.692]], "relaxed_in": "r²SCAN+rVV10", "before_relaxation": {"source": "a calculated one from the Alexandria database", "space_group": "C2/m", "cell": {"a": 10.718, "b": 7.295, "c": 10.004, "beta": 97.04}, "sites": [["Rb", "2a", 0, 0, 0], ["Cu", "4i", 0.3664, 0, 0.7028], ["Tc", "2c", 0, 0, 0.5], ["Br", "4i", 0.2352, 0, 0.4924], ["Br", "4i", 0.3268, 0, 0.9251], ["Br", "8j", 0.0231, 0.2421, 0.6828]]}}, "values": {"formation_energy_eV_per_atom": -0.703, "energy_above_hull_meV_per_atom": 79, "cohesive_energy_eV_per_atom": 3.0, "band_gap_eV": 0.0, "states_at_fermi_level_per_eV_per_atom": 0.49, "unenhanced_sommerfeld_coefficient_mJ_per_K2_per_mol_of_atoms": 1.16, "density_g_per_cm3": 4.48, "volume_Å3_per_atom": 29.32, "magnetic_order": "antiferromagnetic", "kind_of_order_is_decided_in_this_method": true, "net_moment_μB_per_formula_unit": 0.0, "dimensions_of_bonding": 3, "is_polar": false, "nearest_neighbours_Å": {"Cu–Br": 2.29, "Tc–Br": 2.51, "Rb–Br": 3.46}, "neighbours": {"Rb": "10 Br (4 at 3.46, 2 at 3.52 and 4 at 4.02 Å)", "Cu": "4 Br (1 at 2.29, 1 at 2.35 and 2 at 2.54 Å) [CuBr₄, with angles of 93, 103, 105 and 139°]", "Tc": "6 Br (2 at 2.51 and 4 at 2.52 Å) [TcBr₆ octahedron]", "Br1": "1 Cu at 2.35 Å and 1 Tc at 2.51 Å (Cu–Br–Tc 111°)", "Br2": "1 Cu at 2.29 Å and 3 Rb (1 at 3.52 and 2 at 4.02 Å)", "Br3": "1 Tc at 2.52 Å, 1 Cu at 2.54 Å (Tc–Br–Cu 123°) and 1 Rb at 3.46 Å"}, "lowest_mixture_of_other_formulas": [{"formula": "Rb2TcBr6", "space_group": "Fm-3m", "share_of_atoms": 0.375, "formation_energy_eV_per_atom": -1.314, "structure_is_by_analogy": true}, {"formula": "Cu3Br4", "space_group": "P-43m", "share_of_atoms": 0.292, "formation_energy_eV_per_atom": -0.405, "structure_is_from": "OQMD"}, {"formula": "TcBr4", "space_group": "Pbca", "share_of_atoms": 0.208, "formation_energy_eV_per_atom": -0.566, "structure_is_from": "the Materials Project"}, {"formula": "CuBr2", "space_group": "C2/m", "share_of_atoms": 0.125, "formation_energy_eV_per_atom": -0.422, "structure_is_from": "the Materials Project"}], "energy_above_that_mixture_meV_per_atom": 79}, "notes_on_the_results": {"notes": ["Through its 4 Br, Cu shares corners with 3 Tc. Through its 6 Br, Tc shares corners with 6 Cu. That count leaves out Rb.", "Its Fermi level lies about 0.1 eV below a gap of about 0.7 eV, with 2 holes between them for every 24 atoms."], "on_the_method": {"known_error": "On compounds with a large volume per atom in our tests, it missed measured formation enthalpies by 0.06 eV per atom and volumes by 1.7% on average. Its competing phases and elements may have used any of our builds. Put on one zero, their energies agreed within 0.13 meV per atom in nine of ten, but about one magnetic run in fifty ended in another state."}}, "run_times": {"relaxation_and_ground_state": ["The learned potential PET-MAD, first guess at the structure, which DFT may not use (12 atoms): 12 s on 4 vCPUs (AMD EPYC).", "r²SCAN+rVV10 single point, 2 runs (12 atoms): 7 s (63 k-points, light settings) and 9 s (30 k-points, spin-polarised) on 4 vCPUs (AMD EPYC).", "r²SCAN+rVV10 single point, 20 runs (spin-polarised): from 4 s (12 atoms, 63 k-points, light settings) to 29 s (24 atoms, 144 k-points) on 16 vCPUs, summing to 3.5 min.", "r²SCAN+rVV10 relaxation, 2 runs (12 atoms, spin-polarised): 14 s (108 k-points, 7 steps) and 30 s (288 k-points, 6 steps) on 16 vCPUs (AMD EPYC).", "r²SCAN+rVV10 single point with band energies (24 atoms, 144 k-points, bands at 214 k-points, spin-polarised): 76 s on 16 vCPUs (AMD EPYC).", "Together these used 91 vCPU-minutes."]}}